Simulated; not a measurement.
{"formula": "C17H19Co", "space_group": "P2_1", "property": "Bader charges", "method": {"name": "r²SCAN+rVV10, with Bader's analysis of the density", "program": "our DFT code", "known_error": "In our tests on over 100 crystals, our DFT code's and VASP's mean charges of an element differed by 0.01 e in the median, and by about 0.3 e at most, in perchlorates, where our DFT code's match a calculation with all the electrons."}, "notes": ["Sites are numbered by element in the order of the structure's list, and are given only where an element's atoms differ by 0.05 e or more.", "A Bader charge is not an oxidation state: in a salt it's usually smaller, and in an alloy it also counts how the atoms share the space.", "Our own script averages the atoms' charges, and gives any maximum of the density on a bond between two like atoms of a non-metal or metalloid to those atoms.", "The remaining notes are on the crystal's structure and ground state.", "In a crystal of molecules, the gap in r²SCAN+rVV10 was typically 35 to 45% narrower than by G₀W₀ in our tests."], "structure": {"cell": {"a": 6.934, "b": 7.703, "c": 12.315, "beta": 101.95}, "sites": [["Co", "2a", 0.0649, 0.0016, 0.2875], ["C", "2a", 0.0364, 0.486, 0.9713], ["C", "2a", 0.0494, 0.0825, 0.1245], ["C", "2a", 0.0504, 0.2655, 0.2757], ["C", "2a", 0.0622, 0.2753, 0.704], ["C", "2a", 0.0738, 0.6917, 0.8214], ["C", "2a", 0.0817, 0.3904, 0.6123], ["C", "2a", 0.1311, 0.8828, 0.4292], ["C", "2a", 0.1505, 0.7686, 0.3366], ["C", "2a", 0.203, 0.1923, 0.7964], ["C", "2a", 0.235, 0.5007, 0.013], ["C", "2a", 0.2467, 0.0905, 0.1889], ["C", "2a", 0.2469, 0.206, 0.2792], ["C", "2a", 0.2484, 0.4604, 0.5676], ["C", "2a", 0.2649, 0.949, 0.5304], ["C", "2a", 0.2789, 0.7027, 0.8676], ["C", "2a", 0.3138, 0.6736, 0.3022], ["C", "2a", 0.3557, 0.6101, 0.9618], ["H", "2a", 0.0055, 0.3545, 0.3335], ["H", "2a", 0.0546, 0.9014, 0.9899], ["H", "2a", 0.1271, 0.1447, 0.8599], ["H", "2a", 0.2015, 0.5719, 0.5138], ["H", "2a", 0.2026, 0.0648, 0.5613], ["H", "2a", 0.2779, 0.0819, 0.7669], ["H", "2a", 0.2891, 0.8522, 0.5973], ["H", "2a", 0.2857, 0.6602, 0.212], ["H", "2a", 0.3065, 0.3622, 0.5182], ["H", "2a", 0.3015, 0.4263, 0.0859], ["H", "2a", 0.3166, 0.284, 0.8358], ["H", "2a", 0.3307, 0.5427, 0.3373], ["H", "2a", 0.3701, 0.5014, 0.6342], ["H", "2a", 0.3723, 0.0208, 0.1717], ["H", "2a", 0.3733, 0.7843, 0.8288], ["H", "2a", 0.3745, 0.2384, 0.3427], ["H", "2a", 0.4087, 0.9835, 0.5137], ["H", "2a", 0.4537, 0.7414, 0.329], ["H", "2a", 0.5121, 0.6184, 0.9976]], "relaxed_in": "r²SCAN+rVV10", "starting_structure": "a measured one from the Crystallography Open Database"}, "values": {"mean_charges_e": {"Co": 0.68, "C": -0.08, "H": 0.04}, "charges_of_unlike_sites_e": {"C1": -0.03, "C2": -0.12, "C3": -0.15, "C4": -0.13, "C5": -0.13, "C6": -0.13, "C7": -0.13, "C8": -0.13, "C9": 0.0, "C10": -0.04, "C11": -0.15, "C12": -0.15, "C13": 0.0, "C14": 0.0, "C15": -0.04, "C16": 0.01, "C17": -0.05, "H1": 0.07, "H2": 0.07, "H3": 0.04, "H4": 0.04, "H5": 0.04, "H6": 0.01, "H7": 0.01, "H8": 0.04, "H9": 0.01, "H10": 0.05, "H11": 0.03, "H12": 0.02, "H13": 0.02, "H14": 0.08, "H15": 0.04, "H16": 0.05, "H17": 0.02, "H18": 0.02, "H19": 0.05}, "mean_basin_volumes_Å3": {"Co": 11.1, "C": 10.4, "H": 6.9}}, "ground_state": {"method": "r²SCAN+rVV10", "program": "our DFT code", "energy_above_hull_meV_per_atom": 171, "magnetic_order": "none"}, "notes_on_the_results": {"notes": ["The remaining notes are on the crystal's structure and ground state.", "Its volume ends 6% smaller than in the measured structure from which it began. The calculation leaves out thermal and zero-point expansion."]}, "run_times": {"this_property": ["Our DFT code, r²SCAN+rVV10 single point with Bader charges (74 atoms, 75 k-points): 48 s on 16 vCPUs (AMD EPYC)."]}}